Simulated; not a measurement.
{"formula": "Zr(H2PO4)(PO4)·2H2O", "space_group": "P2_1", "property": "second-order optical susceptibility", "method": {"name": "r²SCAN perturbation theory to third order, for the electrons at low frequency with the ions held, on the structure from r²SCAN+rVV10", "program": "The DFT code, with our own scripts for the figures over directions", "known_error": "In our tests on 17 crystals with gaps over 1.5 eV in r²SCAN, a main entry was typically 15% from the one measured with infrared light and at worst 3 times it, in NaNO₂, and small entries were far rougher."}, "notes": ["The response has local fields but no excitons, and keeps r²SCAN's own gap, which is about 5.3 eV on its k-mesh, though a mesh can miss the band edges.", "d is half of χ⁽²⁾, in Voigt's notation with x along a, y along b and z normal to both. Symmetry, and Kleinman's at low frequency, gives the entries that aren't listed, and all change sign in the inverted crystal.", "A powder's d is Kurtz and Perry's root mean square over orientations, which ignores phase matching. The largest d is a size, without its sign.", "Miller's ratio is the powder's d over the cube of the mean linear susceptibility.", "The groups that contain hydrogen are held in one orientation here. In a real crystal such groups often turn or are disordered, which can average their share of the effect away.", "The remaining notes are on the crystal's structure and ground state.", "The gap in r²SCAN+rVV10 is typically 20 to 30% too narrow, by our tests."], "caution": "The crystal's structure or ground state is in some doubt; see the notes after the results.", "values": {"powder_d_pm_per_V": 0.2, "largest_d_with_pump_and_harmonic_polarised_alike_pm_per_V": 0.43, "light_polarised_for_that_d": "along b", "d_pm_per_V": {"d22": 0.43, "d16": -0.17, "d14": 0.04, "d23": -0.01}, "refractive_indices_for_light_polarised": {"at θ = 1° from z and φ = 0° from x": 1.556, "along b": 1.572, "at θ = 89° from z and φ = 180° from x": 1.617}, "miller_ratio_pm_per_V": 0.058}, "structure": {"cell": {"a": 5.384, "b": 6.604, "c": 12.225, "beta": 101.04}, "sites": [["Zr", "2a", 0.1814, 0.0026, 0.369], ["H", "2a", -0.0576, 0.8523, 0.9711], ["H", "2a", 0.0051, 0.9206, 0.0948], ["H", "2a", 0.1675, 0.431, 0.2221], ["H", "2a", 0.111, 0.5953, 0.1274], ["H", "2a", 0.3535, 0.9218, 0.0385], ["H", "2a", 0.4847, 0.5933, 0.1855], ["P", "2a", 0.245, 0.5037, 0.4423], ["P", "2a", 0.3814, 0.4095, 0.8087], ["O", "2a", 0.0825, 0.4995, 0.5321], ["O", "2a", 0.1157, 0.4955, 0.775], ["O", "2a", 0.0649, 0.8334, 0.041], ["O", "2a", 0.1859, 0.3187, 0.3652], ["O", "2a", 0.1864, 0.6916, 0.3693], ["O", "2a", 0.2137, 0.4761, 0.1526], ["O", "2a", 0.3553, 0.175, 0.7958], ["O", "2a", 0.4678, 0.466, 0.9345], ["O", "2a", 0.4296, -0.0066, 0.257], ["O", "2a", 0.4752, 0.0027, 0.502]], "relaxed_in": "r²SCAN+rVV10", "starting_structure": "a measured one from the Crystallography Open Database"}, "ground_state": {"method": "r²SCAN+rVV10", "program": "dft", "energy_above_hull_meV_per_atom": 14, "magnetic_order": "none"}, "notes_on_the_results": {"notes": ["The remaining notes are on the crystal's structure and ground state.", "The crystal's relaxation moved far from the starting structure."]}, "run_times": {"this_property": ["r²SCAN DFPT Raman tensors and χ⁽²⁾ with their ground state (38 atoms, 18 k-points, 40-point k-mesh for the density and further k-points of its own for the field's response): 2.6 min on 16 vCPUs (AMD EPYC)."]}}